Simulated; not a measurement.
{"formula": "Bi2O3", "space_group": "Pccn", "property": "shifts of the vibrations at Γ with pressure", "method": {"name": "harmonic modes at Γ, from force constants by perturbation theory in r²SCAN, in cells with 2% less and more volume, with the shape and atoms relaxed", "program": "The DFT code, with our own scripts for the modes and their slopes", "known_error": "In our tests on 14 insulators without moments, half of 62 measured slopes, all under 10 cm⁻¹ per GPa, were met within 0.4, and nine in ten within 1.1."}, "notes": ["A Grüneisen parameter is −d ln ν/d ln V, and a slope is that times the frequency over the bulk modulus, both at zero pressure and 0 K.", "Under 50 cm⁻¹ neither a Grüneisen parameter nor a slope counts as a value, since a small error in the forces can change them much.", "In our tests, two codes' Grüneisen parameters differed by up to 0.15 for lines above 170 cm⁻¹, and mostly by up to 0.4 for those from 90 to 150, and none under 90 was compared. For a line near 90 cm⁻¹ that pressure softens fast, they were −5.9 and −4.4.", "Polar modes are taken at their transverse frequencies.", "The vibrations are calculated without spin–orbit coupling, which can shift them with such heavy atoms."], "structure": {"cell": {"a": 5.118, "b": 12.689, "c": 5.602}, "sites": [["Bi", "8e", 0.0418, 0.1261, 0.1823], ["O", "4c", 0.25, 0.25, 0.4902], ["O", "8e", 0.1256, 0.0575, 0.8343]], "relaxed_in": "r²SCAN", "starting_structure": "a measured one from the Crystallography Open Database"}, "values": {"highest_mode_slope_cm-1_per_GPa": 0.6, "highest_mode_gruneisen_parameter": 0.02, "least_gruneisen_parameter_of_modes_from_50_cm-1": -0.22, "modes": [{"frequency_cm-1": 32, "symmetry": "Au", "allowed_in": "neither Raman nor infrared", "gruneisen_parameter": null, "slope_cm-1_per_GPa": null, "kinetic_energy_and_motion": "Bi 84%, O 16%"}, {"frequency_cm-1": 38, "symmetry": "B2u", "allowed_in": "infrared", "gruneisen_parameter": null, "slope_cm-1_per_GPa": null, "kinetic_energy_and_motion": "Bi 92%"}, {"frequency_cm-1": 45, "symmetry": "B3u", "allowed_in": "infrared", "gruneisen_parameter": null, "slope_cm-1_per_GPa": null, "kinetic_energy_and_motion": "Bi 97%"}, {"frequency_cm-1": 46, "symmetry": "B2g", "allowed_in": "Raman", "gruneisen_parameter": null, "slope_cm-1_per_GPa": null, "kinetic_energy_and_motion": "Bi 94%"}, {"frequency_cm-1": 56, "symmetry": "Ag", "allowed_in": "Raman", "gruneisen_parameter": 0.4, "slope_cm-1_per_GPa": 1.1, "kinetic_energy_and_motion": "Bi 92%"}, {"frequency_cm-1": 68, "symmetry": "B3g", "allowed_in": "Raman", "gruneisen_parameter": 0.4, "slope_cm-1_per_GPa": 1.4, "kinetic_energy_and_motion": "Bi 96%"}, {"frequency_cm-1": 69, "symmetry": "Au", "allowed_in": "neither Raman nor infrared", "gruneisen_parameter": -0.1, "slope_cm-1_per_GPa": -0.4, "kinetic_energy_and_motion": "Bi 99%"}, {"frequency_cm-1": 84, "symmetry": "B2g", "allowed_in": "Raman", "gruneisen_parameter": 0.2, "slope_cm-1_per_GPa": 0.8, "kinetic_energy_and_motion": "Bi 95%"}, {"frequency_cm-1": 86, "symmetry": "B1g", "allowed_in": "Raman", "gruneisen_parameter": 1.5, "slope_cm-1_per_GPa": 5.9, "kinetic_energy_and_motion": "Bi 91%"}, {"frequency_cm-1": 93, "symmetry": "B3g", "allowed_in": "Raman", "gruneisen_parameter": 0.6, "slope_cm-1_per_GPa": 2.5, "kinetic_energy_and_motion": "Bi 75%, O 25%"}, {"frequency_cm-1": 94, "symmetry": "B2u", "allowed_in": "infrared", "gruneisen_parameter": 1.3, "slope_cm-1_per_GPa": 5.5, "kinetic_energy_and_motion": "Bi 60%, O 40%"}, {"frequency_cm-1": 95, "symmetry": "B3u", "allowed_in": "infrared", "gruneisen_parameter": 0.2, "slope_cm-1_per_GPa": 0.9, "kinetic_energy_and_motion": "O 61%, Bi 39%"}, {"frequency_cm-1": 98, "symmetry": "B1g", "allowed_in": "Raman", "gruneisen_parameter": -0.1, "slope_cm-1_per_GPa": -0.2, "kinetic_energy_and_motion": "Bi 100%"}, {"frequency_cm-1": 101, "symmetry": "B1u", "allowed_in": "infrared", "gruneisen_parameter": 0.4, "slope_cm-1_per_GPa": 1.7, "kinetic_energy_and_motion": "Bi 93%"}, {"frequency_cm-1": 102, "symmetry": "Ag", "allowed_in": "Raman", "gruneisen_parameter": 0.2, "slope_cm-1_per_GPa": 0.8, "kinetic_energy_and_motion": "Bi 57%, O 43%"}, {"frequency_cm-1": 102, "symmetry": "B3g", "allowed_in": "Raman", "gruneisen_parameter": 0.1, "slope_cm-1_per_GPa": 0.7, "kinetic_energy_and_motion": "Bi 73%, O 27%"}, {"frequency_cm-1": 126, "symmetry": "B2g", "allowed_in": "Raman", "gruneisen_parameter": 0.9, "slope_cm-1_per_GPa": 5.1, "kinetic_energy_and_motion": "Bi 78%, O 22%"}, {"frequency_cm-1": 146, "symmetry": "B1u", "allowed_in": "infrared", "gruneisen_parameter": 0.4, "slope_cm-1_per_GPa": 2.8, "kinetic_energy_and_motion": "Bi 80%, O 20%"}, {"frequency_cm-1": 148, "symmetry": "B1g", "allowed_in": "Raman", "gruneisen_parameter": 0.3, "slope_cm-1_per_GPa": 2.3, "kinetic_energy_and_motion": "Bi 95%"}, {"frequency_cm-1": 150, "symmetry": "Ag", "allowed_in": "Raman", "gruneisen_parameter": 0.5, "slope_cm-1_per_GPa": 3.5, "kinetic_energy_and_motion": "Bi 96%"}, {"frequency_cm-1": 154, "symmetry": "Au", "allowed_in": "neither Raman nor infrared", "gruneisen_parameter": 0.3, "slope_cm-1_per_GPa": 1.9, "kinetic_energy_and_motion": "Bi 97%"}, {"frequency_cm-1": 160, "symmetry": "B3u", "allowed_in": "infrared", "gruneisen_parameter": 0.6, "slope_cm-1_per_GPa": 4.0, "kinetic_energy_and_motion": "Bi 58%, O 42%"}, {"frequency_cm-1": 160, "symmetry": "B3g", "allowed_in": "Raman", "gruneisen_parameter": 1.6, "slope_cm-1_per_GPa": 11.8, "kinetic_energy_and_motion": "O 72%, Bi 28%"}, {"frequency_cm-1": 160, "symmetry": "B2u", "allowed_in": "infrared", "gruneisen_parameter": 0.6, "slope_cm-1_per_GPa": 4.4, "kinetic_energy_and_motion": "O 69%, Bi 31%"}, {"frequency_cm-1": 182, "symmetry": "Ag", "allowed_in": "Raman", "gruneisen_parameter": 1.44, "slope_cm-1_per_GPa": 11.8, "kinetic_energy_and_motion": "O 61%, Bi 39%"}, {"frequency_cm-1": 195, "symmetry": "B2g", "allowed_in": "Raman", "gruneisen_parameter": 1.15, "slope_cm-1_per_GPa": 10.1, "kinetic_energy_and_motion": "O 77%, Bi 23%"}, {"frequency_cm-1": 223, "symmetry": "B3g", "allowed_in": "Raman", "gruneisen_parameter": 0.58, "slope_cm-1_per_GPa": 5.8, "kinetic_energy_and_motion": "O 81%, Bi 19%"}, {"frequency_cm-1": 224, "symmetry": "B1u", "allowed_in": "infrared", "gruneisen_parameter": 1.1, "slope_cm-1_per_GPa": 11.0, "kinetic_energy_and_motion": "O 82%, Bi 18%"}, {"frequency_cm-1": 230, "symmetry": "Au", "allowed_in": "neither Raman nor infrared", "gruneisen_parameter": 0.72, "slope_cm-1_per_GPa": 7.5, "kinetic_energy_and_motion": "O 89%"}, {"frequency_cm-1": 239, "symmetry": "B2u", "allowed_in": "infrared", "gruneisen_parameter": 0.55, "slope_cm-1_per_GPa": 5.9, "kinetic_energy_and_motion": "O 87%"}, {"frequency_cm-1": 248, "symmetry": "B1g", "allowed_in": "Raman", "gruneisen_parameter": 0.68, "slope_cm-1_per_GPa": 7.5, "kinetic_energy_and_motion": "O 93%"}, {"frequency_cm-1": 267, "symmetry": "B2g", "allowed_in": "Raman", "gruneisen_parameter": 0.74, "slope_cm-1_per_GPa": 8.8, "kinetic_energy_and_motion": "O 97%"}, {"frequency_cm-1": 270, "symmetry": "B3u", "allowed_in": "infrared", "gruneisen_parameter": 0.8, "slope_cm-1_per_GPa": 9.6, "kinetic_energy_and_motion": "O 95%"}, {"frequency_cm-1": 280, "symmetry": "Ag", "allowed_in": "Raman", "gruneisen_parameter": 0.39, "slope_cm-1_per_GPa": 4.8, "kinetic_energy_and_motion": "O 89%"}, {"frequency_cm-1": 304, "symmetry": "B1u", "allowed_in": "infrared", "gruneisen_parameter": 0.43, "slope_cm-1_per_GPa": 5.9, "kinetic_energy_and_motion": "O 90%"}, {"frequency_cm-1": 326, "symmetry": "B2u", "allowed_in": "infrared", "gruneisen_parameter": -0.18, "slope_cm-1_per_GPa": -2.7, "kinetic_energy_and_motion": "O 91%; stretches Bi–O"}, {"frequency_cm-1": 370, "symmetry": "B3u", "allowed_in": "infrared", "gruneisen_parameter": -0.11, "slope_cm-1_per_GPa": -1.8, "kinetic_energy_and_motion": "O 96%; stretches Bi–O"}, {"frequency_cm-1": 404, "symmetry": "B1g", "allowed_in": "Raman", "gruneisen_parameter": 0.16, "slope_cm-1_per_GPa": 2.9, "kinetic_energy_and_motion": "O 96%; stretches Bi–O"}, {"frequency_cm-1": 427, "symmetry": "B2g", "allowed_in": "Raman", "gruneisen_parameter": -0.22, "slope_cm-1_per_GPa": -4.2, "kinetic_energy_and_motion": "O 98%; stretches Bi–O"}, {"frequency_cm-1": 434, "symmetry": "B3g", "allowed_in": "Raman", "gruneisen_parameter": -0.03, "slope_cm-1_per_GPa": -0.5, "kinetic_energy_and_motion": "O 97%; stretches Bi–O"}, {"frequency_cm-1": 451, "symmetry": "Ag", "allowed_in": "Raman", "gruneisen_parameter": 0.05, "slope_cm-1_per_GPa": 1.1, "kinetic_energy_and_motion": "O 98%; stretches Bi–O"}, {"frequency_cm-1": 453, "symmetry": "Au", "allowed_in": "neither Raman nor infrared", "gruneisen_parameter": 0.22, "slope_cm-1_per_GPa": 4.4, "kinetic_energy_and_motion": "O 100%; stretches Bi–O"}, {"frequency_cm-1": 454, "symmetry": "B1u", "allowed_in": "infrared", "gruneisen_parameter": 0.11, "slope_cm-1_per_GPa": 2.2, "kinetic_energy_and_motion": "O 97%; stretches Bi–O"}, {"frequency_cm-1": 465, "symmetry": "B2u", "allowed_in": "infrared", "gruneisen_parameter": 0.27, "slope_cm-1_per_GPa": 5.6, "kinetic_energy_and_motion": "O 96%; stretches Bi–O"}, {"frequency_cm-1": 466, "symmetry": "Au", "allowed_in": "neither Raman nor infrared", "gruneisen_parameter": 0.33, "slope_cm-1_per_GPa": 6.9, "kinetic_energy_and_motion": "O 96%; stretches Bi–O"}, {"frequency_cm-1": 482, "symmetry": "B1g", "allowed_in": "Raman", "gruneisen_parameter": 0.22, "slope_cm-1_per_GPa": 4.7, "kinetic_energy_and_motion": "O 100%; stretches Bi–O"}, {"frequency_cm-1": 510, "symmetry": "B3u", "allowed_in": "infrared", "gruneisen_parameter": -0.14, "slope_cm-1_per_GPa": -3.2, "kinetic_energy_and_motion": "O 95%; stretches Bi–O"}, {"frequency_cm-1": 516, "symmetry": "B2g", "allowed_in": "Raman", "gruneisen_parameter": 0.13, "slope_cm-1_per_GPa": 3.0, "kinetic_energy_and_motion": "O 99%; stretches Bi–O"}, {"frequency_cm-1": 535, "symmetry": "Au", "allowed_in": "neither Raman nor infrared", "gruneisen_parameter": -0.16, "slope_cm-1_per_GPa": -3.8, "kinetic_energy_and_motion": "O 95%; stretches Bi–O"}, {"frequency_cm-1": 540, "symmetry": "B3g", "allowed_in": "Raman", "gruneisen_parameter": 0.09, "slope_cm-1_per_GPa": 2.1, "kinetic_energy_and_motion": "O 96%; stretches Bi–O"}, {"frequency_cm-1": 542, "symmetry": "Ag", "allowed_in": "Raman", "gruneisen_parameter": 0.11, "slope_cm-1_per_GPa": 2.6, "kinetic_energy_and_motion": "O 97%; stretches Bi–O"}, {"frequency_cm-1": 560, "symmetry": "B1u", "allowed_in": "infrared", "gruneisen_parameter": 0.25, "slope_cm-1_per_GPa": 6.3, "kinetic_energy_and_motion": "O 94%; stretches Bi–O"}, {"frequency_cm-1": 562, "symmetry": "B3u", "allowed_in": "infrared", "gruneisen_parameter": 0.01, "slope_cm-1_per_GPa": 0.2, "kinetic_energy_and_motion": "O 98%; stretches Bi–O"}, {"frequency_cm-1": 600, "symmetry": "B2u", "allowed_in": "infrared", "gruneisen_parameter": 0.13, "slope_cm-1_per_GPa": 3.4, "kinetic_energy_and_motion": "O 98%; stretches Bi–O"}, {"frequency_cm-1": 601, "symmetry": "B2g", "allowed_in": "Raman", "gruneisen_parameter": -0.1, "slope_cm-1_per_GPa": -2.7, "kinetic_energy_and_motion": "O 96%; stretches Bi–O"}, {"frequency_cm-1": 603, "symmetry": "B3g", "allowed_in": "Raman", "gruneisen_parameter": 0.06, "slope_cm-1_per_GPa": 1.6, "kinetic_energy_and_motion": "O 97%; stretches Bi–O"}, {"frequency_cm-1": 611, "symmetry": "B1g", "allowed_in": "Raman", "gruneisen_parameter": 0.02, "slope_cm-1_per_GPa": 0.6, "kinetic_energy_and_motion": "O 97%; stretches Bi–O"}], "bulk_modulus_GPa": 22, "percent_change_of_axes_for_1_percent_of_volume": {"a": 0.78, "b": 0.06, "c": 0.16}}, "measured": ["Measured on Bi2O3 (alpha, monoclinic, P21/c): bulk modulus 85.4 GPa (powder, 300 K, high-pressure synchrotron XRD)."], "ground_state": {"method": "r²SCAN", "program": "dft", "energy_above_hull_meV_per_atom": 0, "magnetic_order": "none"}, "notes_on_the_results": {"notes": ["A separate calculation of its harmonic spectrum, by frozen waves, found no imaginary mode at its own wavevectors.", "The remaining notes are on the crystal's structure and ground state.", "Without spin–orbit coupling, a wide gap in r²SCAN of an oxide of Bi is typically within about 10% of the measured edge of absorption."]}, "run_times": {"this_property": ["r²SCAN relaxation in a fixed cell, 6 runs (20 atoms, 100 k-points): from 11 s (2 steps) to 25 s (5 steps) on 16 vCPUs (AMD EPYC), summing to 1.9 min.", "r²SCAN DFPT Γ-point phonons with their ground state, 3 runs (20 atoms, 48 k-points): 49 to 54 s each on 16 vCPUs (AMD EPYC), summing to 2.6 min.", "Together these used 72 vCPU-minutes."]}}